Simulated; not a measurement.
{"formula": "SrZn2WN4", "space_group": "I-42m", "property": "Bader charges", "method": {"name": "r²SCAN, with Bader's analysis of the density", "program": "our DFT code", "known_error": "In our tests on over 100 crystals, our DFT code's and VASP's mean charges of an element differed by 0.01 e in the median, and by about 0.3 e at most, in perchlorates, where our DFT code's match a calculation with all the electrons."}, "notes": ["A Bader charge is not an oxidation state: in a salt it's usually smaller, and in an alloy it also counts how the atoms share the space.", "Our own script averages the atoms' charges, and gives any maximum of the density on a bond between two like atoms of a non-metal or metalloid to those atoms.", "The values leave out spin–orbit coupling.", "The remaining notes are on the crystal's structure and ground state.", "The gap in r²SCAN is typically 20 to 30% too narrow, by our tests."], "structure": {"cell": {"a": 5.345, "c": 7.589}, "sites": [["Sr", "2a", 0, 0, 0], ["Zn", "4d", 0, 0.5, 0.25], ["W", "2b", 0, 0, 0.5], ["N", "8i", 0.1998, 0.1998, 0.3548]], "relaxed_in": "r²SCAN", "starting_structure": "a calculated one from the Alexandria database"}, "values": {"mean_charges_e": {"Sr": 1.53, "Zn": 1.11, "W": 2.45, "N": -1.55}, "mean_basin_volumes_Å3": {"Sr": 16.2, "Zn": 11.4, "W": 11.6, "N": 14.5}}, "ground_state": {"method": "r²SCAN", "program": "our DFT code", "energy_above_hull_meV_per_atom": 65, "magnetic_order": "none"}, "run_times": {"this_property": ["Our DFT code, r²SCAN single point with Bader charges (8 atoms, 7×7×7 k-mesh): 10 s on 4 vCPUs (AMD EPYC)."]}}